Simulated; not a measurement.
{"formula": "Li2GeF6", "space_group": "P4_2/mnm", "property": "point defect", "of": {"defect": "O on F's site", "site": ["F", "4f", 0.2805, 0.2805, 0]}, "method": {"name": "r²SCAN supercell at one k-point, searched from several starting structures in PBEsol, corrected for its size, and set against HSE06's band edges", "program": "VASP 6.6.1, with our DFT code for the band edges and the permittivity, and pydefect 0.10.1 for the correction", "known_error": "Twenty-four acceptors' levels were 0.26 eV from measured ones on average, and mostly too deep; formation energies were 0.5 eV off for Schottky and Frenkel pairs, nearly all in halides, and a like calculation of neutral oxygen vacancies was 0.8 eV off."}, "notes": ["Charges from +1 to −1 were calculated, in a supercell of 90 atoms whose images lie 9.9 Å apart. There, at one mean-value k-point, away from Γ, VASP relaxed twelve defect structures with PBEsol, and then, with r²SCAN, the best at each charge that the defect held. A relaxation stops, often at its first step in the second functional, once it is predicted to gain under 4 meV more in the first or 8 meV in the second, and that gain is counted. One that runs out of steps may have up to 50 meV left. The size correction (after Kumagai and Oba) uses a static permittivity of 5.6 to 6.3 by axis. Of two sites it is on the one that is lowest at a charge of −1, by 0.00 eV in PBEsol. Its other charges were started only there, and on another site its levels may differ.", "The remaining notes are on the crystal's structure and ground state.", "The gap of a halide in r²SCAN is typically 25 to 35% too narrow, by our tests."], "caution": "Some of these results are doubtful; see the notes after them.", "structure": {"cell": {"a": 4.558, "c": 8.756}, "sites": [["Li", "4e", 0, 0, 0.3384], ["Ge", "2a", 0, 0, 0], ["F", "4f", 0.2805, 0.2805, 0], ["F", "8j", 0.3096, 0.3096, 0.3493]], "relaxed_in": "r²SCAN", "starting_structure": "a calculated one from the Materials Project"}, "values": {"host_band_gap_eV": 8.81, "stable_charges": [1, 0, -1], "transition_levels": [{"charges": "+1/0", "above_valence_band_eV": 1.68, "below_conduction_band_eV": 7.13}, {"charges": "0/-1", "above_valence_band_eV": 4.66, "below_conduction_band_eV": 4.15}], "formation_energy_with_fermi_level_at_valence_band_top_eV": {"+1": 0.25, "0": 1.92, "-1": 6.59}, "formation_energy_with_fermi_level_in_mid_gap_eV": 1.92, "growth_for_these_energies": {"favours_the_defect": "most", "chemical_potentials_from_elements_at_0_K_eV": {"O": -1.1, "F": -2.69}, "in_equilibrium_with": ["O₂ gas at 1000 K and 1 bar", "solid LiF from the Materials Project", "solid GeO₂ from the Materials Project"]}, "unpaired_electrons": {"+1": 2, "0": 1, "-1": 0}, "capture_of_a_carrier": {"charge_before": -1, "captures": "hole", "zero_phonon_line_eV": 4.66, "relaxation_energy_eV": 1.9, "mean_phonon_energy_meV": 68, "huang_rhys_factor": 27.9, "classical_barrier_to_nonradiative_capture_eV": 1.01, "emission_peak_if_radiative_eV": 2.76, "emission_width_at_300_K_eV": 0.91}}, "ground_state": {"method": "r²SCAN", "program": "our DFT code", "energy_above_hull_meV_per_atom": 0, "magnetic_order": "none"}, "notes_on_the_results": {"notes": ["Aligned by the mean electrostatic potential, HSE06's valence-band top lies 1.16 eV below r²SCAN's, and its conduction-band bottom 0.47 eV above r²SCAN's, whose gap is 7.19 eV with the supercell's settings. Unless it is said below, a deep level stays put while those edges move, so its depth changes by that edge's shift.", "At a charge of −1, it has 1 Ge at 1.71 Å and 2 Li at 1.82 Å, where F had 1 Ge at 1.81 Å and 2 Li at 2.00 Å. At a charge of 0, with one unpaired electron and 89% of the atoms' spin on one O, it has 1 Ge at 1.84 Å and 2 Li at 2.01 Å, where F had 1 Ge at 1.81 Å and 2 Li at 2.00 Å. At a charge of +1, with two unpaired electrons and 83% of the atoms' spin on one O, it has 1 Ge at 2.03 Å and 2 Li at 2.29 Å, where F had 1 Ge at 1.81 Å and 2 Li at 2.00 Å.", "At a charge of −1 the defect can capture a hole from the valence-band top, which frees 4.66 eV. The atoms then move, by 2.1 amu^½ Å in mass-weighted distance, and give 1.90 eV to phonons, so the emission peaks at 2.76 eV. Of that relaxation, 0.67 eV is the correction for the cell's size, mostly for the ions' polarisation beyond it. The motion and its forces are only those within the cell. By the forces that set off that motion, the phonons' mean energy is 68 meV, and so the Huang–Rhys factor is 28. That makes the band 0.85 eV wide at half its height in the cold, and 0.91 eV at 300 K. The two states' parabolas cross 1.0 eV up, which is the classical barrier to capture without light. Any error in HSE06's gap passes into these energies. Stiff modes rule the phonons' mean energy, so the Huang–Rhys factor is a lower bound. The hole is taken from its band's edge, though by this method it first traps itself in this crystal, by 1.67 eV, which would lower the zero-phonon line by as much. In our tests in GaN, this method's emission peaks were 0.15 to 0.9 eV too low.", "F₂ and O₂ are taken as no richer than at 1000 K and 1 bar, and all else is at 0 K. With the Fermi level less than 2.22 eV below the conduction-band bottom its energy is below zero, so it would form until it had pushed the Fermi level back.", "By this method, the last hole at a charge of +1 is bound hardly more deeply, if at all, than one that traps itself in the perfect crystal, which gains 1.67 eV with its self-interaction avoided. So it may belong or pass to the host, and that charge may not be stable. Each charge's spin was chosen at a k-point that splits degenerate levels, and in PBEsol unless another came close there, so a higher one may be the true one. Only the nearest neighbours are listed, so longer bonds may be left out. HSE06 often makes so wide a gap too narrow, by a few tenths of an eV or, in the widest, by over 2 eV, so levels may lie further from one edge or both than is given, and one just inside the true gap may be missed. The edges' error also passes into the formation energies of charged states, and of those with a shallow or localised carrier."]}, "run_times": {"this_property": ["Our DFT code, r²SCAN single point (18 atoms, 75 k-points): 6 s on 4 vCPUs (AMD EPYC).", "Our DFT code, HSE06 single point with band energies (18 atoms, 32 k-points, bands at 1 k-point): 19 s on 16 vCPUs (Intel Xeon).", "Our DFT code, r²SCAN single point with band energies (18 atoms, 128 k-points, bands at 4 k-points): 16 s on 4 vCPUs (Intel Xeon).", "Our DFT code, r²SCAN DFPT Γ-point phonons, permittivity and Born charges with their ground state (18 atoms, 75 k-points, further k-points of its own for the field's response): 36 s on 16 vCPUs (AMD EPYC).", "pydefect, finite-size charge corrections, 12 runs: 2 to 3 s each on 4 vCPUs, summing to 26 s.", "Its runs, timed or not, include those on the perfect crystal, and any on an element, but not those behind its hull of competing phases."]}}